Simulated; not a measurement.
{"formula": "Ga4SnS7", "space_group": "Pc", "property": "an insulator's gap by GW with its levels iterated, and r²SCAN's screening held", "method": {"name": "evGW₀, starting from the crystal as relaxed in r²SCAN", "program": "VASP 6.6.1; our DFT code", "as_run": ["evGW₀, by VASP on top of our DFT code's G₀W₀, on the structure that r²SCAN relaxed in our DFT code, without spin–orbit coupling or phonons. The levels in G are iterated, while the orbitals and the screening stay r²SCAN's."], "by_quantity": ["band gap, least direct gap: evGW₀"], "in_general": "The quasiparticle levels are put back into the Green's function until they reproduce themselves, while the orbitals and the screening stay r²SCAN's. That suits s and p semiconductors, and fails where r²SCAN's bands are poor. Spin–orbit coupling and phonons are left out. On nine simple solids it missed measured gaps, with phonons' effect removed, by 0.1 eV on average and 0.4 at worst. Our DFT code calculates the first step and VASP the further cycles. Our own scripts extrapolate the first step in plane waves and k-points, add the cycles' change, and interpolate onto denser bands."}, "notes": ["evGW₀, by VASP on top of our DFT code's G₀W₀, on the structure that r²SCAN relaxed in our DFT code, without spin–orbit coupling or phonons. The levels in G are iterated, while the orbitals and the screening stay r²SCAN's.", "Convergence: the first step is our DFT code's, extrapolated in its k-mesh and basis, with a remainder that is fitted to higher cutoffs in small cells. What the cycles add to it is VASP's, on 2 k-points with the screening cut off at 100 eV. The numerical error is about ±0.13 eV, its largest part from the cycles' k-mesh."], "structure": {"cell": {"a": 7.31, "b": 6.42, "c": 12.515, "beta": 106.36}, "sites": [["Ga", "2a", 0, 0.0605, 0], ["Ga", "2a", 0.2491, 0.4251, 0.508], ["Ga", "2a", 0.3703, 0.2469, 0.2424], ["Ga", "2a", 0.5044, 0.0726, 0.0022], ["Sn", "2a", 0.8489, 0.3677, 0.1984], ["S", "2a", 0.0916, 0.0642, 0.1915], ["S", "2a", 0.2163, 0.2435, 0.9294], ["S", "2a", 0.3629, 0.4198, 0.6924], ["S", "2a", 0.4771, 0.2628, 0.4367], ["S", "2a", 0.6029, 0.0608, 0.1935], ["S", "2a", 0.7325, 0.2586, 0.9565], ["S", "2a", 0.9626, 0.2702, 0.4358]], "relaxed_in": "r²SCAN", "starting_structure": "a measured one from the Crystallography Open Database"}, "values": {"band_gap_by_evGW₀_in_eV": 3.93, "least_direct_gap_by_evGW₀_in_eV": 4.14}, "notes_on_the_results": {"notes": ["Band gap by evGW₀: 3.93 eV, indirect, from the zone-boundary point k = (0.5, 0, 0) to Γ. The least direct gap is 4.14 eV, at Γ. Here k is in the reciprocal axes of the conventional cell.", "Between the two edge states r²SCAN gives a gap of 2.70 eV, one step of GW from it gives 3.75 and evGW₀ gives 3.93.", "One step keeps only the share Z of the correction, 0.77 at the top and 0.80 at the bottom, and iterating the levels restores part of the rest.", "Spin–orbit coupling changes r²SCAN's gap by under 0.02 eV, which isn't included."], "on_the_method": {"caveats": ["The numerical error is about ±0.13 eV, its largest part from the cycles' k-mesh."], "uncertainty_of_the_calculation": {"band gap": "0.13 eV"}}}, "run_times": {"this_calculation": ["Our DFT code, G₀W₀@r²SCAN quasiparticle energies with their ground state, 2 runs (24 atoms): 33 s (4 k-points, 1,388 bands, 100 eV screening cutoff) and 53 s (2 k-points, 2,860 bands, 165 eV screening cutoff) on 16 vCPUs (AMD EPYC).", "Our DFT code, G₀W₀@r²SCAN quasiparticle energies with their ground state, 2 runs (24 atoms): 34 s (12 k-points, 1,388 bands, 100 eV screening cutoff) and 77 s (2 k-points, 5,512 bands, 260 eV screening cutoff) on 60 vCPUs (AMD EPYC).", "Our DFT code, G₀W₀@r²SCAN quasiparticle energies with their ground state, 2 runs (24 atoms, 2 k-points): 30 s (1,388 bands, 100 eV screening cutoff) and 73 s (1,525 bands, 105 eV screening cutoff) on 4 vCPUs (AMD EPYC).", "Our DFT code, r²SCAN single point with band energies (24 atoms, 24 k-points, bands at 4 k-points): 16 s on 4 vCPUs (AMD EPYC).", "Our DFT code, r²SCAN+SOC single point with band energies (24 atoms, 24 k-points, with a search for the band edges over many further k-points): 36 s on 16 vCPUs (AMD EPYC)."]}}